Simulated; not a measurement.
{"formula": "HfZr2Pd4Sb4", "space_group": "I-42m", "property": "band gap", "method": {"name": "HSE06, without phonons or spin–orbit coupling, but for the values that name the coupling", "program": "dft", "known_error": "In our tests on nine compounds of Pd, Pt or Ir without moments, none an oxide, fluoride or chloride, HSE06 missed the measured gap by 0.3 eV on average, either way."}, "notes": ["HSE06's band edges were sought on its k-mesh, at points where the ground state's bands lie at or near their edges, and where its own levels pointed to a narrower gap. So a place that symmetry doesn't fix is usually taken from those bands, and is only rough.", "The change that spin–orbit coupling makes to the gap is from HSE06 made self-consistent with it.", "Coordinates of k are in the reciprocal axes of the conventional cell."], "structure": {"cell": {"a": 6.337, "c": 12.507}, "sites": [["Hf", "2a", 0, 0, 0], ["Zr", "4d", 0, 0.5, 0.25], ["Pd", "8i", 0.2389, 0.2389, 0.128], ["Sb", "4c", 0, 0.5, 0], ["Sb", "4e", 0, 0, 0.2605]], "relaxed_in": "r²SCAN", "starting_structure": "a calculated one from the Open Quantum Materials Database"}, "values": {"band_gap_eV": 0.79, "gap_type": "indirect", "valence_top_at": "Γ", "conduction_bottom_at": "zone-boundary point k = (0, 0, 1)", "least_direct_gap_eV": 1.4, "least_direct_gap_at": "near k = (0.13, 0.13, 0)", "band_gap_with_spin_orbit_eV": 0.76, "least_direct_gap_with_spin_orbit_eV": 1.33}, "ground_state": {"method": "r²SCAN", "program": "dft", "energy_above_hull_meV_per_atom": 0, "band_gap_eV": 0.68, "band_gap_with_spin_orbit_eV": 0.65, "magnetic_order": "none"}, "run_times": {"this_property": ["HSE06 single point with band energies, 2 runs (11 atoms): 26 s (16 k-points, bands at 1 k-point) and 98 s (75 k-points, bands at 7 k-points) on 16 vCPUs (AMD EPYC).", "HSE06+SOC single point with band energies (11 atoms, 16 k-points, bands at 1 k-point): 2.0 min on 32 vCPUs (AMD EPYC).", "Together these used 98 vCPU-minutes."]}}